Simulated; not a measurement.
{"formula": "RbBaGaF6", "space_group": "P-31c", "property": "electric field gradients and quadrupole couplings", "method": {"name": "r²SCAN", "program": "dft", "known_error": "In our tests on 74 crystals, 83 quadrupole couplings of various elements lay typically 10% from the measured ones, and within 25% four times in five, though small ones can be far off."}, "notes": ["The gradients are for atoms at rest. Vzz is the tensor's principal value of largest size. A coupling is the size of eQVzz/h, for the isotope's tabulated quadrupole moment Q (Stone, IAEA, INDC(NDS)-0833, 2021).", "The remaining notes are on the crystal's structure and ground state.", "The gap of a halide in r²SCAN is typically 25 to 35% too narrow, by our tests."], "values": {"sites": {"Rb": {"Vzz_1e21_V_per_m2": 8.69, "asymmetry": 0.0, "isotope": "87Rb", "quadrupole_coupling_size_MHz": 28.0, "highest_NQR_line_MHz": 14.0}, "Ba": {"Vzz_1e21_V_per_m2": 11.6, "asymmetry": 0.0, "isotope": "137Ba", "quadrupole_coupling_size_MHz": 66.2, "highest_NQR_line_MHz": 33.1}, "Ga": {"Vzz_1e21_V_per_m2": 1.73, "asymmetry": 0.0, "Vzz_axis": "along c", "isotope": "69Ga", "quadrupole_coupling_size_MHz": 7.14, "highest_NQR_line_MHz": 3.57}, "F": {"Vzz_1e21_V_per_m2": 7.82, "asymmetry": 0.22}}}, "structure": {"cell": {"a": 6.44, "c": 8.575}, "sites": [["Rb", "2b", 0, 0, 0], ["Ba", "2c", "1/3", "2/3", 0.25], ["Ga", "2d", "2/3", "1/3", 0.25], ["F", "12i", 0.0846, 0.4231, 0.6282]], "relaxed_in": "r²SCAN", "starting_structure": "a calculated one from the Alexandria database"}, "ground_state": {"method": "r²SCAN", "program": "dft", "energy_above_hull_meV_per_atom": 69, "magnetic_order": "none"}, "notes_on_the_results": {"notes": ["By Löwdin's projections, Ga's p orbital along the axis of Vzz holds 0.37 electrons, and the two across it 0.38 each on average. These counts move charge from anions to cations, so they compare only between sites with like neighbours, and to about 0.03 electron. In our tests an imbalance of under 0.2 electron followed the gradient poorly."]}, "run_times": {"this_property": ["r²SCAN single point with electric field gradients (18 atoms, 150 k-points): 14 s on 4 vCPUs (Intel Xeon).", "r²SCAN single point (18 atoms, 150 k-points): 31 s on 4 vCPUs (Intel Xeon).", "Together these used 3.0 vCPU-minutes."]}}